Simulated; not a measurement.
{"material": "amorphous Ge₅₁Ti₄₉ oxide", "family": "optical oxide films and glasses", "design": {"base": "Ti", "second": "Ge", "second_percent": 51, "third": null, "third_percent": 0, "fourth": null, "fourth_percent": 0}, "nominal_atomic_percent": {"Ge": 17.0, "O": 66.67, "Ti": 16.33}, "method": "One cell of this glass, which learned potentials quenched from the melt and DFT then relaxed. One cell's values scatter about the glass's. Springs kept the hot anions from pairing. So fast a quench leaves more disorder than a real glass has, and the composition may really crystallise or unmix. VASP then calculated the cells in r²SCAN+rVV10 at one k-point, without spin. A cell counts as relaxed if no force is over 0.15 eV/Å. A learned potential proposes how the ions follow a strain or a field, and directions in which it slides are pinned. That can leave one cell's modulus a fifth too high. The moduli are Voigt's averages, an upper bound. Neighbours are counted within 1.32 times the cation's usual distance to its three nearest anions, and their means are over the cations. The mean bond length averages each kind of bond's median. The formation energy is from the elements' crystals and molecules, whose runs had their own cutoff and k-meshes, with no correction. The electrons' responses are plain r²SCAN's. The spectrum is of independent electrons on a finer mesh, with the empty bands raised by HSE06's shift. Tauc's line is fitted where α is 30,000 to 200,000 per cm, and no gap is given where it ends well below the cells' lowest transitions. The index is at 633 nm, from ε∞ in a finite field, with that spectrum's dispersion.", "check_against_measurements": {"summary": "Against measurements on dense films and bulk glasses of oxides and oxynitrides, this method's mean error, and its root-mean-square error in a change, were: density 1% low and 5% (45 cases); Young's modulus 18% low and 21% (29 cases); index 1% high and 3% (34 cases); dielectric constant κ 3% low and 37% (76 cases); Tauc gap 13% low and 23% (31 cases, and 1 with no value). Over amorphous materials of all sorts, they were 1% high and 2% for 50 bond lengths, and 1% high and 13% for 53 coordination numbers. No formation energy or thermal conductivity was compared.", "properties": {"density": {"bar": "met", "least_change_taken_as_resolved": "12%"}, "Young's modulus": {"bar": "missed, with an error in a change of 21% (23% among films), against a bar of 11% and 64% for predicting no change", "least_change_taken_as_resolved": "26%"}, "refractive index": {"bar": "missed, with an error in a change of 4.1% among films, against a bar of 3.5% and 19% for predicting no change", "least_change_taken_as_resolved": "7%"}, "dielectric constant κ": {"bar": "missed, with an error in a change of 37% (45% among films), against a bar of 15% and 90% for predicting no change", "least_change_taken_as_resolved": "57%"}, "Tauc gap": {"bar": "missed, with an error in a change of 23%, against a bar of 9% and 39% for predicting no change", "least_change_taken_as_resolved": "26%"}, "mean bond length": {"bar": "missed, with an error in a change of 2.7% among films, against a bar of 2% and 22% for predicting no change", "least_change_taken_as_resolved": "4%"}, "mean coordination number": {"bar": "missed, with an error in a change of 13% (15% among films), against a bar of 10% and 69% for predicting no change", "least_change_taken_as_resolved": "17%"}}}, "atoms_in_the_cell": {"Ge": 17, "O": 66, "Ti": 16}, "density_g_per_cm3": 3.742, "youngs_modulus_gpa": 67.406, "mean_coordination": 4.727, "mean_bond_length_angstrom": 1.856, "formation_energy_ev_per_atom": -2.451, "static_dielectric_constant": 10.468, "refractive_index": 1.924, "tauc_gap_ev": 4.454, "bulk_modulus_gpa": 39.709, "shear_modulus_gpa": 27.692, "electronic_dielectric_constant": 3.552, "hse06_gap_between_levels_at_gamma_ev": 4.506, "failures": [], "structure_from_the_learned_potential": {"cubic_cell_side_angstrom": 11.095, "positions_angstrom": {"Ge": [[9.675, 9.791, 5.8], [10.834, 10.723, 2.96], [3.946, 8.949, 5.466], [0.665, 4.52, 3.591], [5.749, 9.691, 9.377], [10.148, 5.131, 1.083], [4.964, 2.966, 10.111], [7.514, 7.903, 0.06], [7.918, 6.186, 4.905], [6.819, 10.235, 6.62], [7.535, 2.154, 5.626], [3.557, 1.647, 1.49], [2.68, 10.579, 9.496], [3.469, 6.031, 4.074], [2.78, 10.055, 2.812], [7.586, 4.379, 7.728], [7.139, 4.681, 0.111]], "O": [[0.19, 4.053, 1.94], [5.592, 8.068, 8.713], [6.771, 3.328, 10.195], [10.472, 6.537, 2.042], [10.511, 0.801, 1.708], [4.41, 10.781, 9.706], [4.207, 7.154, 10.817], [1.389, 10.872, 3.543], [9.887, 0.074, 6.866], [5.985, 5.008, 1.414], [7.811, 5.274, 3.401], [9.784, 7.042, 7.976], [10.953, 8.605, 6.066], [9.215, 2.524, 5.248], [0.103, 2.932, 10.614], [3.919, 1.796, 6.064], [3.98, 4.5, 4.682], [6.379, 6.969, 4.557], [3.52, 10.955, 1.539], [9.682, 10.608, 4.241], [8.339, 5.247, 6.348], [4.727, 4.774, 10.319], [6.146, 5.3, 8.022], [3.712, 7.221, 5.298], [2.203, 5.716, 0.179], [1.543, 10.862, 10.787], [0.826, 7.958, 10.97], [0.373, 9.689, 8.356], [2.693, 8.886, 9.058], [10.398, 5.613, 10.485], [1.078, 7.021, 8.759], [10.55, 5.004, 4.791], [7.297, 7.558, 1.75], [8.906, 4.221, 8.857], [4.054, 9.82, 3.974], [11.012, 2.371, 7.601], [3.324, 3.91, 1.3], [1.258, 6.67, 6.379], [7.084, 0.479, 5.549], [5.295, 9.439, 6.411], [10.982, 4.761, 7.19], [1.881, 2.012, 0.97], [7.285, 2.745, 7.241], [6.338, 2.883, 4.593], [3.373, 6.268, 8.535], [2.21, 8.455, 2.343], [4.943, 2.324, 8.47], [9.303, 7.225, 4.968], [8.622, 4.341, 0.957], [1.241, 4.507, 9.236], [7.032, 6.314, 10.374], [0.942, 3.049, 4.571], [9.129, 8.161, 10.596], [1.836, 5.819, 3.426], [4.92, 1.907, 0.425], [6.824, 10.599, 8.331], [4.414, 6.417, 2.627], [8.104, 9.136, 6.195], [2.673, 3.873, 7.159], [3.022, 2.893, 9.866], [10.636, 9.232, 2.075], [2.539, 9.399, 6.4], [3.896, 1.993, 3.163], [10.345, 0.709, 9.76], [6.557, 9.331, 10.892], [2.124, 0.708, 8.283]], "Ti": [[3.313, 2.236, 7.721], [1.33, 8.498, 7.378], [10.429, 7.263, 9.66], [1.867, 5.386, 7.701], [10.424, 6.546, 6.276], [1.891, 3.732, 10.989], [4.039, 5.492, 0.891], [10.665, 3.72, 8.907], [0.589, 7.889, 1.679], [10.723, 3.311, 5.846], [2.473, 7.263, 10.107], [0.332, 1.093, 0.172], [5.164, 6.361, 9.14], [11.073, 0.407, 8.186], [6.445, 6.339, 2.768], [4.516, 2.766, 4.638]]}}, "structure_relaxed_by_dft": {"cubic_cell_side_angstrom": 11.069, "positions_angstrom": {"Ge": [[9.639, 9.75, 5.785], [10.787, 10.713, 2.947], [3.937, 8.944, 5.465], [0.681, 4.502, 3.576], [5.727, 9.688, 9.37], [10.131, 5.135, 1.083], [4.959, 2.947, 10.07], [7.498, 7.896, 0.065], [7.888, 6.174, 4.908], [6.808, 10.221, 6.626], [7.536, 2.14, 5.593], [3.551, 1.637, 1.478], [2.657, 10.554, 9.488], [3.48, 6.019, 4.09], [2.764, 10.027, 2.798], [7.568, 4.354, 7.717], [7.136, 4.665, 0.092]], "O": [[0.214, 4.048, 1.918], [5.572, 8.063, 8.692], [6.767, 3.314, 10.14], [10.455, 6.528, 2.066], [10.462, 0.847, 1.722], [4.385, 10.78, 9.701], [4.21, 7.137, 10.8], [1.372, 10.849, 3.533], [9.859, 0.076, 6.838], [5.979, 4.996, 1.404], [7.799, 5.25, 3.404], [9.774, 7.024, 7.94], [10.94, 8.584, 6.039], [9.22, 2.507, 5.218], [0.104, 2.933, 10.592], [3.895, 1.769, 6.04], [3.99, 4.486, 4.703], [6.352, 6.959, 4.553], [3.509, 10.916, 1.512], [9.63, 10.558, 4.222], [8.332, 5.227, 6.338], [4.721, 4.763, 10.293], [6.123, 5.276, 7.988], [3.718, 7.209, 5.319], [2.201, 5.711, 0.179], [1.493, 10.839, 10.762], [0.83, 7.948, 10.928], [0.333, 9.636, 8.365], [2.689, 8.862, 9.036], [10.38, 5.634, 10.462], [1.087, 6.996, 8.732], [10.538, 4.987, 4.777], [7.312, 7.531, 1.756], [8.887, 4.239, 8.857], [4.044, 9.791, 3.959], [10.987, 2.365, 7.594], [3.302, 3.904, 1.293], [1.261, 6.652, 6.359], [7.079, 0.465, 5.522], [5.261, 9.464, 6.429], [10.963, 4.74, 7.169], [1.87, 2.005, 0.96], [7.301, 2.713, 7.222], [6.329, 2.878, 4.571], [3.37, 6.245, 8.516], [2.192, 8.421, 2.338], [4.936, 2.308, 8.419], [9.278, 7.222, 4.949], [8.612, 4.327, 0.955], [1.239, 4.501, 9.221], [7.016, 6.31, 10.339], [0.975, 3.033, 4.563], [9.116, 8.164, 10.578], [1.852, 5.8, 3.439], [4.931, 1.921, 0.438], [6.813, 10.602, 8.335], [4.414, 6.395, 2.631], [8.077, 9.09, 6.227], [2.651, 3.841, 7.137], [3.027, 2.871, 9.829], [10.592, 9.246, 2.011], [2.517, 9.386, 6.387], [3.864, 1.982, 3.159], [10.278, 0.724, 9.733], [6.529, 9.32, 10.888], [2.09, 0.691, 8.258]], "Ti": [[3.295, 2.206, 7.695], [1.317, 8.472, 7.361], [10.409, 7.28, 9.622], [1.866, 5.363, 7.681], [10.403, 6.523, 6.242], [1.898, 3.722, 10.959], [4.042, 5.487, 0.888], [10.638, 3.71, 8.884], [0.57, 7.893, 1.659], [10.725, 3.29, 5.833], [2.468, 7.237, 10.085], [0.301, 1.107, 0.177], [5.163, 6.35, 9.113], [11.028, 0.387, 8.18], [6.445, 6.313, 2.762], [4.508, 2.746, 4.626]]}}, "run_times": ["melt and quench on the learned potential PET-MAD-S 1.6 (with VASP's single points, to correct its pressure), 6 runs (99 to 102 atoms): 7,818 to 10,914 s each on 4 vCPUs (AMD EPYC).", "r²SCAN+rVV10 relaxation in VASP, 6 runs (99 to 102 atoms): 655 to 3,686 s each on 16 vCPUs (AMD EPYC, Intel Xeon).", "r²SCAN response to a field in VASP, 4 runs (99 to 102 atoms): 1,100 to 3,808 s each on 16 vCPUs (AMD EPYC, Intel Xeon).", "r²SCAN+rVV10 force constants in VASP, 4 runs (99 to 102 atoms): 1,418 to 1,933 s each on 16 vCPUs (AMD EPYC, Intel Xeon).", "r²SCAN+rVV10 elastic constants in VASP, 6 runs (99 to 102 atoms): 1,893 to 3,644 s each on 16 vCPUs (AMD EPYC, Intel Xeon).", "HSE06 levels in VASP, 4 runs (99 to 102 atoms): 288 to 493 s each on 16 vCPUs (AMD EPYC, Intel Xeon).", "r²SCAN optical spectrum in VASP, 4 runs (99 to 102 atoms): 711 to 1,314 s each on 16 vCPUs (AMD EPYC, Intel Xeon).", "r²SCAN response to a field in VASP (again, by damped steps, as the Born charges had missed their sum rule) (99 atoms): 4,389 s on 16 vCPUs (AMD EPYC)."]}